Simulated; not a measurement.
{"material": "HfO2 with La on 12.5% of the cation sites and compensating vacancies on 3.12% of the O sites, with the dopants filling adjacent cation planes in turn, normal to the polar phase's c axis, stress-free", "wanted": "its permittivity, stiffness and piezoelectric constants", "series": ["HfO2 with 4 La on cation sites and 2 anion vacancies, in a cell of 32 formula units, stress-free: the dopants' arrangement changes", "HfO2 with 4 X on cation sites and 2 anion vacancies, in a cell of 32 formula units, with the dopants filling adjacent cation planes in turn, normal to the polar phase's c axis, stress-free: the element X changes", "HfO2 with 2n La on cation sites and n anion vacancies, in a cell of 32 formula units, with the dopants filling adjacent cation planes in turn, normal to the polar phase's c axis, stress-free: the number n changes"], "method": "Plane-wave PAW DFT in our DFT code, at 0 K, in a neutral periodic cell of 32 formula units, Hf28La4O62, with a smooth cutoff centred at 570 eV (510 in HSE06). Structures were searched with the learned potential PET-MAD, and relaxed on the forces of r²SCAN+rVV10. Vacancies and guest anions are on the lowest sites that a search of each stress-free phase found. The search for the tetragonal phase leans against forms in which Hf and Zr lose their eighth bond, so such a form can lie lower. The cell's edges are relaxed and its angles held, but for the monoclinic one. Values in r²SCAN, PBEsol, LDA and HSE06 are each relaxed again in that functional, on its own lattice. Gaps are between the last filled and the first empty level on four k-points that include Γ, after a search for lower electronic states. Optical permittivities and Born charges are by perturbation theory, on k-points that our DFT code refines. The ions' harmonic response, the stiffness and the Berry phases are by finite differences on the k-point (¼, ¼, ¼), and in HSE06 on those four points.", "definitions": "Permittivities are relative and at fixed strain, stiffnesses are at fixed field, and piezoelectric constants are the proper ones. All are those of one domain, with no part from moving walls, hopping defects or a change of phase. Axes 1, 2 and 3 are x, y and z, which lie along or near each cell's a, b and c. In the polar phase a is the long axis, and c points along the polarisation as counted from the fluorite structure. The tetragonal phase has a cell like the fluorite's, and its fourfold axis is that of its largest shift, which is usually a. d33f is along c, with the plane across it clamped. A mean is a third of the trace. The effective polar frequency is that at which one vibration with all the Born charges' strength would give the ions' part of the permittivity. The shifts are means along axis 3, for a field or a strain along it, and linearity is tested only there. Coordinations are Hoppe's effective ones.", "known_errors": ["Mean errors of r²SCAN+rVV10 against measurements at room temperature, with marks that were set beforehand: monoclinic and polar fluorites' static permittivity, 17% on 4 values (mark 25%); bulk yttria-stabilised zirconia's static permittivity, 21% on 4 values (mark 20%) and 44% on 1 change with doping, which misses; doped tetragonal and cubic films' static permittivity, 41% on 6 values (mark 25%), which misses; yttria-stabilised zirconia's optical permittivity, 9% on 1 value (mark 10%).", "For HfO2 and its alloys alone, the sizes were off by these amounts: static permittivity −31 to +145% (8 values).", "For ZrO2 and its alloys alone, the sizes were off by these amounts: static permittivity −11 to +27% (6 values); optical permittivity +9% (1 value).", "Laboratories differ by up to about half on these permittivities. Stiffnesses, piezoelectric constants, strained films and uncompensated vacancies weren't checked against measurements.", "Against denser k-meshes, in one or two doped cells, the semilocal permittivities, stiffnesses and e33 moved by 0.2% at most, and the shears' e by under 2%, but the one k-point splits tetragonal HfO2's two equal principal values by up to 6%.", "In 16 polar cells VASP, along our DFT code's patterns of shifts, differed on average by 2.9% in the ions' part of ε33, 3.7% in e33 and 0.6% in C33.", "In 3 doped hafnias, the standard deviation between two or three quasi-random arrangements was 0 to 2% in the monoclinic phase's mean static permittivity, 1 to 5% in the polar one's, 18 to 39% in the tetragonal one's and 7 to 43% in e33.", "In 5 doped zirconias, the standard deviation between two or three quasi-random arrangements was 0 to 1% in the monoclinic phase's mean static permittivity, 1 to 10% in the polar one's, 2 to 7% in the tetragonal one's and 3 to 32% in e33."], "doubts": ["Some of these results are doubtful; see the notes after them."], "phases": {"polar orthorhombic (Pca2₁)": {"mean_static_permittivity": {"r²SCAN+rVV10": 22.8, "r²SCAN": 23.6, "PBEsol": 24.2, "LDA": 23.0, "HSE06": 22.8}, "static_permittivity_11_22_33": {"r²SCAN+rVV10": [22.1, 23.1, 23.3], "r²SCAN": [22.8, 23.9, 24.2], "PBEsol": [23.3, 24.9, 24.4], "LDA": [22.2, 23.9, 22.9], "HSE06": [22.1, 23.0, 23.3]}, "mean_optical_permittivity": {"r²SCAN+rVV10": 4.68, "r²SCAN": 4.66, "PBEsol": 5.08, "LDA": 5.11, "HSE06": 4.36}, "e33_C_per_m2": {"r²SCAN+rVV10": -0.97, "r²SCAN": -0.91, "PBEsol": -0.92, "LDA": -1.02, "HSE06": -0.93}, "e31_C_per_m2": {"r²SCAN+rVV10": -0.52, "r²SCAN": -0.68, "PBEsol": -0.48, "LDA": -0.35, "HSE06": -0.66}, "e32_C_per_m2": {"r²SCAN+rVV10": -0.83, "r²SCAN": -0.88, "PBEsol": -0.78, "LDA": -0.71, "HSE06": -0.81}, "e15_C_per_m2": {"r²SCAN+rVV10": -0.02, "r²SCAN": -0.03, "PBEsol": -0.01, "LDA": -0.03, "HSE06": -0.04}, "e24_C_per_m2": {"r²SCAN+rVV10": 0.44, "r²SCAN": 0.45, "PBEsol": 0.47, "LDA": 0.47, "HSE06": 0.4}, "d33_pm_per_V": {"r²SCAN+rVV10": -2.2, "r²SCAN": -1.8, "PBEsol": -2.2, "LDA": -2.6, "HSE06": -1.9}, "d31_pm_per_V": {"r²SCAN+rVV10": -0.2, "r²SCAN": -0.8, "PBEsol": -0.1, "LDA": 0.5, "HSE06": -0.8}, "d32_pm_per_V": {"r²SCAN+rVV10": -1.3, "r²SCAN": -1.4, "PBEsol": -1.3, "LDA": -1.0, "HSE06": -1.1}, "d15_pm_per_V": {"r²SCAN+rVV10": -0.2, "r²SCAN": -0.1, "PBEsol": -0.1, "LDA": -0.6, "HSE06": -0.4}, "d24_pm_per_V": {"r²SCAN+rVV10": 5.9, "r²SCAN": 6.2, "PBEsol": 6.8, "LDA": 6.4, "HSE06": 5.5}, "d33f_pm_per_V": {"r²SCAN+rVV10": -2.75, "r²SCAN": -2.6, "PBEsol": -2.7, "LDA": -2.87, "HSE06": -2.6}, "C11_C22_C33_GPa": {"r²SCAN+rVV10": [369, 396, 357], "r²SCAN": [352, 390, 354], "PBEsol": [352, 379, 345], "LDA": [380, 400, 360], "HSE06": [349, 395, 362]}, "C23_C13_C12_GPa": {"r²SCAN+rVV10": [132, 118, 147], "r²SCAN": [128, 110, 139], "PBEsol": [128, 115, 141], "LDA": [138, 129, 155], "HSE06": [127, 108, 135]}, "C44_C55_C66_GPa": {"r²SCAN+rVV10": [76, 71, 93], "r²SCAN": [74, 67, 89], "PBEsol": [70, 65, 87], "LDA": [74, 70, 93], "HSE06": [74, 67, 88]}, "Hill_bulk_and_shear_moduli_GPa": {"r²SCAN+rVV10": [212, 93], "r²SCAN": [205, 91], "PBEsol": [204, 87], "LDA": [220, 92], "HSE06": [205, 91]}, "gap_eV": {"r²SCAN+rVV10": 4.19, "r²SCAN": 4.24, "PBEsol": 3.73, "LDA": 3.71, "HSE06": 5.39}, "lattice_constants_A": {"r²SCAN+rVV10": [5.249, 5.117, 5.116], "r²SCAN": [5.265, 5.128, 5.133], "PBEsol": [5.242, 5.113, 5.113], "LDA": [5.195, 5.072, 5.068], "HSE06": [5.26, 5.129, 5.135]}, "what_explains_them_in_r²SCAN+rVV10": {"volume_per_cation_site_A3": 34.35, "density_g_per_cm3": 9.888, "by_element": {"La": {"coordination": 7.4, "bond_A": 2.447, "bader_charge_e": 2.14, "mean_born_charge_e": 4.2, "shift_against_O_pm_per_MV_per_cm": 0.89, "shift_against_O_pm_per_percent_of_strain": -1.77}, "Hf": {"coordination": 6.5, "bond_A": 2.127, "bader_charge_e": 2.72, "mean_born_charge_e": 5.16, "shift_against_O_pm_per_MV_per_cm": 0.76, "shift_against_O_pm_per_percent_of_strain": -0.67}, "O": {"coordination": 3.2, "bond_A": 2.139, "bader_charge_e": -1.37, "mean_born_charge_e": -2.6}}, "largest_shear_stress_that_the_held_shape_leaves_GPa": 0.8, "anions'_mean_polar_shift_A": 0.236, "vacancies'_and_guest_anions'_sites": [{"what": "anion vacancy", "bonded_sites": ["Hf", "La", "La"], "nearest_dopant_A": 2.0, "nearest_vacancy_A": 5.1}, {"what": "anion vacancy", "bonded_sites": ["Hf", "Hf", "La"], "nearest_dopant_A": 2.0, "nearest_vacancy_A": 5.1}], "effective_polar_frequency_per_cm": 284, "ions'_part_of_the_permittivity_33": {"linear": 18.6, "between fields of ±1 MV/cm": 18.6}, "with_the_ions_clamped": {"e33_C_per_m2": 0.52, "C33_GPa": 433}, "ions'_part_of_e33_C_per_m2": {"linear": -1.5, "between strains of ±0.5%": -1.5}}}, "tetragonal (P4₂/nmc)": {"mean_static_permittivity": {"r²SCAN+rVV10": 38.2, "PBEsol": 31.8, "LDA": 27.5, "HSE06": 29.0}, "static_permittivity's_principal_values": {"r²SCAN+rVV10": [26.7, 34.3, 53.7], "PBEsol": [27.7, 30.2, 37.6], "LDA": [25.2, 27.1, 30.2], "HSE06": [23.2, 29.0, 34.9]}, "mean_optical_permittivity": {"r²SCAN+rVV10": 4.69, "PBEsol": 5.1, "LDA": 5.12, "HSE06": 4.36}, "gap_eV": {"r²SCAN+rVV10": 4.68, "PBEsol": 4.09, "LDA": 4.01, "HSE06": 5.86}, "lattice_constants_A": {"r²SCAN+rVV10": [5.175, 5.117, 5.174], "PBEsol": [5.156, 5.115, 5.17], "LDA": [5.103, 5.071, 5.129], "HSE06": [5.201, 5.133, 5.181]}, "share_of_Hf_and_Zr_with_eight_bonds_of_those_that_vacancies_allow": {"r²SCAN+rVV10": 0.43, "PBEsol": 0.38, "LDA": 0.38, "HSE06": 0.29}, "no_value": {"r²SCAN+rVV10": "It's unstable against some strain, so nothing that rests on its stiffness is given.", "r²SCAN": "It distorted past our own limits for counting it as that phase. It ended 0.42 Å rms from the pure tetragonal phase, with 8 atoms over 0.7 Å from its sites, and 25% of the way to the antipolar phase."}, "what_explains_them_in_r²SCAN+rVV10": {"volume_per_cation_site_A3": 34.25, "density_g_per_cm3": 9.915, "by_element": {"La": {"coordination": 7.3, "bond_A": 2.437, "bader_charge_e": 2.16, "mean_born_charge_e": 4.27, "shift_against_O_pm_per_MV_per_cm": 1.98}, "Hf": {"coordination": 6.6, "bond_A": 2.134, "bader_charge_e": 2.73, "mean_born_charge_e": 5.22, "shift_against_O_pm_per_MV_per_cm": 1.4}, "O": {"coordination": 3.3, "bond_A": 2.148, "bader_charge_e": -1.37, "mean_born_charge_e": -2.63}}, "largest_shear_stress_that_the_held_shape_leaves_GPa": 1.7, "anions'_mean_tetragonal_shift_along_a_b_c_A": [0.17, 0.04, 0.06], "vacancies'_and_guest_anions'_sites": [{"what": "anion vacancy", "bonded_sites": ["Hf", "Hf", "Hf", "La"], "nearest_dopant_A": 2.1, "nearest_vacancy_A": 3.3}, {"what": "anion vacancy", "bonded_sites": ["Hf", "Hf", "Hf", "La"], "nearest_dopant_A": 2.1, "nearest_vacancy_A": 3.3}], "effective_polar_frequency_per_cm": 211, "ions'_part_of_the_permittivity_33": {"linear": 29.5, "between fields of ±1 MV/cm": 34.8}}}, "monoclinic (P2₁/c)": {"mean_static_permittivity": {"r²SCAN+rVV10": 19.4, "r²SCAN": 20.0, "PBEsol": 20.7, "LDA": 19.5, "HSE06": 19.2}, "static_permittivity's_principal_values": {"r²SCAN+rVV10": [16.7, 20.2, 21.2], "r²SCAN": [17.3, 20.8, 21.9], "PBEsol": [17.8, 21.4, 22.9], "LDA": [16.6, 20.2, 21.6], "HSE06": [16.7, 20.0, 20.9]}, "mean_optical_permittivity": {"r²SCAN+rVV10": 4.54, "r²SCAN": 4.5, "PBEsol": 4.91, "LDA": 4.94, "HSE06": 4.22}, "Hill_bulk_and_shear_moduli_GPa": {"r²SCAN+rVV10": [166, 85]}, "gap_eV": {"r²SCAN+rVV10": 4.51, "r²SCAN": 4.55, "PBEsol": 4.0, "LDA": 3.96, "HSE06": 5.66}, "lattice_constants_A": {"r²SCAN+rVV10": [5.322, 5.147, 5.231], "r²SCAN": [5.358, 5.168, 5.237], "PBEsol": [5.329, 5.149, 5.224], "LDA": [5.271, 5.102, 5.185], "HSE06": [5.366, 5.178, 5.233]}, "what_explains_them_in_r²SCAN+rVV10": {"angles_deg": [90.0, 90.0, 98.0], "volume_per_cation_site_A3": 35.48, "density_g_per_cm3": 9.574, "by_element": {"La": {"coordination": 7.1, "bond_A": 2.426, "bader_charge_e": 2.15, "mean_born_charge_e": 4.28, "shift_against_O_pm_per_MV_per_cm": 0.77}, "Hf": {"coordination": 6.4, "bond_A": 2.119, "bader_charge_e": 2.71, "mean_born_charge_e": 5.1, "shift_against_O_pm_per_MV_per_cm": 0.61}, "O": {"coordination": 3.2, "bond_A": 2.134, "bader_charge_e": -1.36, "mean_born_charge_e": -2.58}}, "largest_shear_stress_that_the_held_shape_leaves_GPa": 0.8, "vacancies'_and_guest_anions'_sites": [{"what": "anion vacancy", "bonded_sites": ["Hf", "Hf", "La"], "nearest_dopant_A": 2.1, "nearest_vacancy_A": 4.1}, {"what": "anion vacancy", "bonded_sites": ["Hf", "Hf", "La"], "nearest_dopant_A": 2.1, "nearest_vacancy_A": 4.1}], "effective_polar_frequency_per_cm": 311, "ions'_part_of_the_permittivity_33": {"linear": 15.6, "between fields of ±1 MV/cm": 15.6}}}}, "changes": {"from": "HfO2 with La on 12.5% of the cation sites and compensating vacancies on 3.12% of the O sites, stress-free", "the polar phase's mean static permittivity": {"r²SCAN+rVV10": -0.9, "r²SCAN": -1.0, "PBEsol": -0.9, "LDA": -0.9, "HSE06": -1.4, "methods_agree_on_the_sign": "yes", "note": "In at least one method the other case's polar cell is far from its pure phase."}, "the polar phase's e33, in C/m²": {"r²SCAN+rVV10": -0.64, "r²SCAN": -0.61, "PBEsol": -0.65, "LDA": -0.81, "HSE06": -0.84, "methods_agree_on_the_sign": "yes", "note": "In at least one method the other case's polar cell is far from its pure phase."}, "the polar phase's d33 with its plane clamped, in pm/V": {"r²SCAN+rVV10": -1.93, "r²SCAN": -1.72, "PBEsol": -2.08, "LDA": -2.55, "HSE06": -2.76, "methods_agree_on_the_sign": "yes", "note": "In at least one method the other case's polar cell is far from its pure phase."}, "the tetragonal phase's mean static permittivity": {"methods_agree_on_the_sign": "no", "note": "In at least one method the other case's tetragonal cell is far from its pure phase and is closer to cubic than to tetragonal."}, "the monoclinic phase's mean static permittivity": {"r²SCAN+rVV10": 0.9, "r²SCAN": 1.0, "PBEsol": 1.3, "LDA": 1.1, "HSE06": 0.9, "methods_agree_on_the_sign": "yes"}}, "r²SCAN+rVV10_structure_of_the_polar_phase": {"cell_A": [[10.497, 0.0, 0.0], [0.0, 10.233, 0.0], [0.0, 0.0, 10.232]], "fractional_positions": {"La": "0.9953 0.0044 0.9988; 0.5274 0.5032 0.9969; 0.2482 0.7374 0.0064; 0.2667 0.2549 0.0005", "Hf": "0.9756 0.9893 0.5078; 0.0092 0.7552 0.7505; 0.0046 0.7626 0.2505; 0.0077 0.5033 0.9831; 0.9761 0.4917 0.4961; 0.0128 0.2583 0.7459; 0.0016 0.2539 0.2571; 0.7542 0.9878 0.7494; 0.7619 0.9966 0.2597; 0.7304 0.7709 0.0048; 0.7262 0.7557 0.4956; 0.7656 0.4930 0.7468; 0.7661 0.4918 0.2449; 0.7584 0.2489 0.9767; 0.7276 0.2586 0.5009; 0.4975 0.9930 0.9856; 0.4779 0.9929 0.5066; 0.5084 0.7558 0.7466; 0.5092 0.7740 0.2535; 0.4818 0.4907 0.4964; 0.5075 0.2579 0.7505; 0.5085 0.2585 0.2545; 0.2563 0.9850 0.7514; 0.2567 0.9850 0.2753; 0.2247 0.7548 0.5017; 0.2618 0.4895 0.7423; 0.2625 0.4923 0.2651; 0.2314 0.2525 0.4996", "O": "0.8571 0.8594 0.8707; 0.8739 0.8575 0.6293; 0.8601 0.8595 0.3828; 0.8630 0.8559 0.1373; 0.9095 0.6026 0.8258; 0.8108 0.5921 0.5708; 0.9206 0.5976 0.3284; 0.7580 0.5888 0.0702; 0.8803 0.3705 0.8793; 0.8764 0.3582 0.6248; 0.8577 0.3545 0.3770; 0.9213 0.4004 0.1352; 0.8800 0.1281 0.8286; 0.8106 0.0934 0.5772; 0.9273 0.0897 0.3353; 0.8186 0.1217 0.1090; 0.6180 0.8791 0.8669; 0.6260 0.8906 0.6219; 0.6098 0.9003 0.3763; 0.6364 0.9216 0.1191; 0.6564 0.6393 0.8261; 0.5589 0.6587 0.5688; 0.6728 0.6662 0.3163; 0.5275 0.7139 0.0656; 0.6415 0.3668 0.8537; 0.6236 0.3948 0.6157; 0.6118 0.4050 0.3668; 0.6611 0.3458 0.1256; 0.6402 0.1211 0.8746; 0.5684 0.1489 0.5935; 0.6683 0.1575 0.3372; 0.4682 0.1564 0.0896; 0.3769 0.8759 0.8733; 0.3727 0.8531 0.6256; 0.3611 0.8545 0.3835; 0.3834 0.9086 0.1381; 0.3944 0.6201 0.8228; 0.3096 0.5859 0.5625; 0.4229 0.6038 0.3138; 0.3846 0.3777 0.8586; 0.3789 0.3511 0.6209; 0.3623 0.3572 0.3825; 0.3973 0.3907 0.1484; 0.3968 0.1138 0.8366; 0.3104 0.0898 0.5803; 0.4196 0.0996 0.3458; 0.1248 0.8707 0.8653; 0.1240 0.8901 0.6250; 0.1101 0.8936 0.3856; 0.1361 0.8996 0.1445; 0.1467 0.6258 0.8260; 0.0602 0.6563 0.5705; 0.1766 0.6662 0.3148; 0.0255 0.6783 0.0713; 0.1222 0.3814 0.8594; 0.1272 0.3914 0.6128; 0.1093 0.3964 0.3610; 0.1874 0.4892 0.0838; 0.1411 0.1266 0.8260; 0.0617 0.1575 0.5714; 0.1776 0.1611 0.3242; 0.0761 0.1964 0.0904"}}, "notes_on_the_results": {"doubts": ["In every method the polar cell lies 31 to 32% of the way from the pure phase to the antipolar phase, so its piezoelectric constants can be far from an undistorted one's.", "In every method the tetragonal cell has distorted with the cell's own period, and only 29 to 43% of the Hf and Zr that could have eight bonds keep them. That can halve its permittivity.", "In r²SCAN+rVV10 the tetragonal cell would deform if it were wholly free, so its permittivity is only that of a held cell. The other methods weren't tested for that.", "The tetragonal phase's atoms moved further after its cell was relaxed, which leaves a stress of 0.3 GPa in r²SCAN+rVV10."]}, "run_times": ["one phase's search with PET-MAD, and its r²SCAN+rVV10 relaxations in our DFT code, 6 runs (94 atoms): 680 to 3,786 s each on 8 vCPUs (AMD EPYC, Intel Xeon).", "r²SCAN+rVV10 relaxations and responses to fields and strains, for 3 phases, in our DFT code (94 atoms): 16,851 s on 16 vCPUs (Intel Xeon).", "the phases relaxed again in r²SCAN, in our DFT code, with steps from PET-MAD (94 atoms): 229 s on 8 vCPUs (Intel Xeon).", "r²SCAN relaxations and responses to fields and strains, for 3 phases, in our DFT code (94 atoms): 4,192 s on 16 vCPUs (AMD EPYC 9755).", "the phases relaxed again in PBEsol, in our DFT code, with steps from PET-MAD (94 atoms): 157 s on 8 vCPUs (Intel Xeon).", "PBEsol relaxations and responses to fields and strains, for 3 phases, in our DFT code (94 atoms): 1,696 s on 16 vCPUs (AMD EPYC).", "the phases relaxed again in LDA, in our DFT code, with steps from PET-MAD (94 atoms): 178 s on 8 vCPUs (Intel Xeon).", "LDA relaxations and responses to fields and strains, for 3 phases, in our DFT code (94 atoms): 1,871 s on 16 vCPUs (Intel Xeon).", "HSE06 relaxations and responses to fields and strains, for 3 phases, in our DFT code (94 atoms): 544 s on one H100."]}